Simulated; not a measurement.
{"defect": "one of the stack's own Ge–Ge bonds", "place": "0.0 Å into the Ge from interface 1, Ge(001) under GeO₂", "stack": "GeO₂ on Ge(001) (model 2)", "series": ["the bonds between two cations or two anions in one stack, in a stack of GeO₂ on Ge(001) (model 2)"], "model": "The clean cell has 192 atoms and is 11.4 × 11.4 Å in the plane. It repeats 18 Å of Ge and 10 Å of amorphous GeO₂, with no vacuum. In the plane the Ge has r²SCAN's lattice constant (a = 5.677 Å). The film is one small, fully bonded network of about 3.7 g/cm³, which stands in for the glass. The channel's atoms with one, two and three bonds to O number 3, 6 and 1 at interface 1, and 3, 3 and 4 at interface 2. The cell is one of 48 networks that were annealed by switching bonds under a model of springs, with four H atoms on chosen sorts of site. The learned potential PET-MAD relaxed the lowest, and r²SCAN chose among eight for a low energy, a clean gap, a small field in the channel and a usual density. The cell was aged until 47 anneals and pushes with PET-MAD proposed nothing that r²SCAN put 0.01 eV lower. r²SCAN then relaxed its atoms and its period. A real interface has many local structures, and this is only one.", "method": "Plane-wave PAW DFT in our DFT code, with waves that fade out about a cutoff of 510 eV and end at 561, the one k-point (¼, ¼, ¼) and 0.01 eV of Gaussian smearing. The meta-GGA r²SCAN and the screened hybrid HSE06 each relaxed all the atoms, at a fixed lattice. The learned potential PET-MAD, which knows no charge, relaxed 44 starts near this site and proposed 12 forms. Rough neutral single points, and then the relaxed states' orbitals, suggested which charges could be stable with the Fermi level between about -1.6 and 2.0 eV on HSE06's scale below. No charge past ±4 was tried, nor past ±2 in a cell that differs from the clean one only by an O atom or an added H. r²SCAN relaxed the likeliest forms, and some that were built by rule, with the charge +2, +1 or 0. In each charge that it held, it also relaxed any new form among the lowest two that another learned potential found from those forms and 32 or more distortions. That search had two rounds, whose starts and forms are counted together, repeats included. The second had more and other distortions, and handed up to twice as many forms to r²SCAN. HSE06 relaxed the lowest of them and further starts, with the charge 0. Each charge's lowest state was then solved again, in every functional, with a free spin and a search for lower electronic states. A charge counts only if it stays at the defect. Its periodic images are removed by this study's own solution of Komsa and Pasquarello's model, with a Gaussian charge and a fitted dipole between layers of calculated permittivity, lined up at the far atoms. As a check, HSE06 relaxed each state again in a cell of twice the area, without that search. A layer's band edges are calculated apart, in the same functional on a k-mesh, and lined up by the potential at its inner atoms. They are the bulk material's, and lack a thin layer's confinement, though a monolayer's are those of the lone sheet. A crystal's have r²SCAN's shift from spin–orbit coupling, which nothing else has, and a glass's lie in the tails of its bands. No energy has vibrations or temperature.", "known_errors": "Against 10 measured levels of dangling bonds at Si and SiC under SiO₂, HSE06 was 0.58 eV off on average (28% of the gap). That failed our check, as it did no better between like cases than predicting no change. On Si its +1/0 levels were on average 0.31 eV too low (28%), and its 0/−1 levels 0.13 eV too high (12%). On SiC those of a C adatom over a second-layer C, which may not be the measured centre, were 2.01 eV too high (62%). Against 46 measured levels of main-group defects in bulk crystals, placed in the middle of such stacks' channels, HSE06 gave a value for 43, and was 0.13 eV off on average (7% of the gap). That missed our marks, but beat predicting no change between like cases. Against 24 measured levels of transition metals placed likewise, HSE06 was 0.18 eV off on average (13% of the gap). That passed our check. Against 9 measured levels in insulators, which are less surely assigned, HSE06 gave a value for 7, and was 0.54 eV off on average (8% of the insulator's calculated gap), mostly too low. That missed our marks, but beat predicting no change between like cases. Against 36 measured valence offsets at insulators, HSE06 was 0.73 eV off on average (36% of their size), mostly too low. That missed our marks, but beat predicting no change between like cases. HSE06's isotropic hyperfine couplings were a median of 22% from 9 measured ones. That missed our marks, but beat predicting no change between like cases. This stack's HSE06 barrier for holes from Ge into amorphous GeO₂, as a mean over its interfaces, is 0.71 eV (18%) under the median of 3 laboratories' measurements, which span 0.9 eV. A 4×4 k-mesh moved r²SCAN's formation energies of seven defects by up to 0.03 eV (about 1%) in a stack on Si that is 12 Å wide, and a Si vacancy's by 0.18 eV (about 5%) in one of 11 Å. The search for forms had one round unless the method says two, and it can miss a lower one, above all in a glass. After one round, a harder search put some charge over 0.1 eV lower in r²SCAN in 18 of 70 random defects, by 0.55 eV on average (19% of those formation energies) and up to 1.3. After two, a third round did so in 8 of 50 others, by 0.47 eV on average (23% of those formation energies) and up to 1.0. A state with fewer than two unpaired electrons had our DFT code's light search for lower electronic states, and its standard one lowered none of 180 such states. In 139 defects, VASP's r²SCAN levels on the same structures differed by 0.02 eV on average (0.8% of the first layer's HSE06 gap).", "notes": ["The clean stack has this site as it stands, so the formation energies are only those of charging or reshaping it.", "Other charges were tried only in r²SCAN, which gave none that HSE06 took up. This cell can't show a shallow level."], "conventions": "Edges, levels and orbitals count from each functional's own valence edge of Ge, where that layer comes nearest to the defect. A formation energy has the Fermi level there. Atoms keep their numbers in the clean stack. The near atoms' places count from the defect's centre, with z across the layers. Each is at its periodic image nearest that, so a bond may cross the cell's edge. An IAO charge is an atom's charge in our DFT code's intrinsic atomic orbitals.", "the_site_in_the_clean_stack_in_HSE06": {"atoms": [{"atom": "Ge2", "bonds_angstrom": ["O 1.794", "Ge 2.450", "Ge 2.514", "Ge 2.543"], "bond_angles_degrees": [100.3, 103.5, 109.1, 110.1, 110.1, 123.5], "iao_charge": 0.48}, {"atom": "Ge106", "bonds_angstrom": ["O 1.758", "O 1.788", "Ge 2.436", "Ge 2.543"], "bond_angles_degrees": [96.0, 104.0, 111.0, 112.6, 113.5, 119.8], "iao_charge": 0.88}]}, "band_edges_eV": {"HSE06": {"Ge": {"valence": 0.0, "conduction": 0.67}, "amorphous GeO₂": {"valence": -3.23, "conduction": 1.95}}, "HISS": {"Ge": {"valence": 0.0, "conduction": 0.93}, "amorphous GeO₂": {"valence": -3.71, "conduction": 2.57}}, "TASK": {"Ge": {"valence": 0.0, "conduction": 0.73}, "amorphous GeO₂": {"valence": -2.81, "conduction": 2.42}}, "r²SCAN": {"Ge": {"valence": 0.0, "conduction": 0.26}, "amorphous GeO₂": {"valence": -2.55, "conduction": 1.39}}, "G₀W₀ from HSE06, in the bulk crystal, on HSE06's scale, with no like correction to the defect's levels": {"known_error": "G₀W₀'s edges aren't shown to be better than the hybrids'.", "Ge": {"valence": -0.51, "conduction": 0.27}}}, "lowest held charges as the Fermi level rises through the gap of Ge": {"HSE06": ["0"], "HISS": ["0"], "TASK": ["0"], "r²SCAN": ["0"]}, "charge_states": [{"charge": "0", "formation_energy_eV": {"HSE06": 0.0, "HISS": 0.0, "r²SCAN": 0.0}, "in_HSE06": {"net_spin_moment_mu_B": 0, "atoms": [{"atom": "Ge2", "bonds_angstrom": {"O175": 1.794, "Ge8": 2.451, "Ge125": 2.514, "Ge106": 2.542}, "bond_angles_degrees": [100.3, 103.5, 109.1, 110.1, 110.1, 123.5], "iao_charge": 0.48, "iao_charge_in_the_clean_stack": 0.48}, {"atom": "Ge106", "bonds_angstrom": {"O134": 1.759, "O153": 1.788, "Ge97": 2.436, "Ge2": 2.542}, "bond_angles_degrees": [96.0, 104.0, 111.0, 112.6, 113.5, 119.8], "iao_charge": 0.88, "iao_charge_in_the_clean_stack": 0.88}], "distances_across_the_defect_angstrom": {"Ge2–Ge106": 2.54}, "largest_move_of_a_host_atom_angstrom": {"within 5 Å": 0.01, "beyond": 0.01}, "included_correction_for_periodic_images_eV": 0.0, "near_atoms_angstrom": {"Ge2": [0.72, -0.89, -0.55], "Ge106": [-0.72, 0.89, 0.55], "O134": [-1.71, -0.01, 1.69], "O175": [1.26, -2.09, 0.67], "O153": [0.04, 2.33, 1.29], "Ge125": [2.31, 0.44, -1.98], "Ge8": [-0.65, -2.32, -1.99], "Ge97": [-2.11, 2.12, -1.03], "O135": [2.34, 1.27, 2.37], "Ge110": [1.69, 2.73, 1.67], "Ge91": [-2.24, 0.25, 3.33], "O172": [2.6, 3.06, 0.22], "Ge92": [-3.36, 0.5, -2.31], "Ge90": [-0.52, 3.44, -2.25], "Ge120": [-2.28, -3.54, -0.51], "O133": [4.02, -0.64, 1.17], "Ge122": [1.98, -3.65, 0.97], "O139": [-1.65, 1.85, 3.75], "O157": [-3.27, 3.26, -0.29]}}, "change of HSE06's formation energy in a cell of twice the area, eV": 0.0}], "charges_tried_and_not_held": {"r²SCAN": {"+2": "a hole lay in the stack's own filled states, wholly or in part", "+1": "a hole lay in the stack's own filled states, wholly or in part"}}, "run_times": ["r²SCAN relaxation in our DFT code, 11 runs (192 atoms): 68 to 858 s each on 16 vCPUs (AMD EPYC, AMD EPYC 9755, Intel Xeon).", "search of the defect's forms with the learned potential PET-MAD, 2 runs (192 atoms): 228 to 296 s each on 16 vCPUs (AMD EPYC).", "r²SCAN single point with a search for lower states in our DFT code, 2 runs (192 atoms): 164 to 223 s each on 16 vCPUs (AMD EPYC).", "r²SCAN rough single points on the proposed forms in our DFT code, 2 runs (192 atoms): 61 to 141 s each on 16 vCPUs (AMD EPYC, Intel Xeon).", "relaxations with a learned potential, and not DFT, 2 runs (192 atoms): 6 to 17 s each on one shared H100.", "HSE06 relaxation in our DFT code, 2 runs (192 atoms): 273 to 824 s each on 32 vCPUs (AMD EPYC, Intel Xeon).", "HSE06 single point with a search for lower states in our DFT code (192 atoms): 41 s on one H200.", "HSE06 single point with a search for lower states in our DFT code (192 atoms): 1,729 s on 32 vCPUs (Intel Xeon).", "HISS single point with a search for lower states in our DFT code (192 atoms): 59 s on one H100.", "HISS single point with a search for lower states in our DFT code (192 atoms): 61 s on one H200.", "TASK single point with a search for lower states in our DFT code (192 atoms): 14 s on one H100.", "TASK single point with a search for lower states in our DFT code (192 atoms): 150 s on 16 vCPUs (AMD EPYC).", "HSE06 relaxation in our DFT code (384 atoms): 1,044 s on 60 vCPUs (AMD EPYC).", "HSE06 relaxation in our DFT code (384 atoms): 39 s on one H100."]}